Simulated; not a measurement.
{"formula": "SrInAlF6", "space_group": "P312", "property": "orbital make-up of the electronic states", "method": {"name": "r²SCAN, with Löwdin's projections of the states", "program": "our DFT code", "known_error": "In our tests on 61 crystals, our DFT code and VASP agreed within 0.05 eV on a centre and 1 point on a share nine times in ten, but another choice of orbitals often changes a share by 10 to 60% of itself, and typically moves a centre by 0.1 eV, or by 0.3 for an early metal's d and 0.7 for a metal's p."}, "notes": ["Our DFT code projects the states on free atoms' orbitals, made orthogonal by Löwdin's method, and our own script averages over energy, so counts and shares are approximate.", "A shell's centre is the mean energy of the middle 80% of its filled states, over all its element's atoms, and its marks are the means around their 10% and 90% points. Its count includes its share of the bonds, so a formally empty shell has one too.", "What a shell has below the lowest energy that is counted, as in the 2s bands of N, O and F, is left out, so its count can be short.", "Energies are from the valence-band top, and states are counted down to −12 eV, or −17 for In 5s. A shell may have gaps between its marks, so its centre is a mean and needn't be a level. Weight in a distant band can pull a mark far out, and the centre too.", "The shares of the highest filled and the lowest empty state are means over any states that are degenerate with them. Those within 0.3 eV can differ, since a flatter band nearby can outweigh that state.", "The rest of the states lies in shells that aren't named, such as most elements' outer s, or in no orbital, as between the atoms. Most metals' empty p shells aren't projected on, so their neighbours' counts and shares take in part of that weight.", "The empty d shell of Sr is projected on for the shares, and not for the counts.", "The d shell of Sr is wide enough to take in part of the neighbours' states, so its weight in the filled states can be too high.", "These states are calculated without spin–orbit coupling, which would split In 5p.", "The remaining notes are on the crystal's structure and ground state.", "The gap of a halide in r²SCAN is typically 25 to 35% too narrow, by our tests."], "values": {"filled_shells": {"In 5s": {"electrons_per_atom": 1.9, "centre_eV": -0.88, "lower_mark_eV": -4.6, "upper_mark_eV": -0.1}, "In 5p": {"electrons_per_atom": 0.3, "centre_eV": -3.96, "lower_mark_eV": -5.3, "upper_mark_eV": -3.1}, "Al 3p": {"electrons_per_atom": 0.5, "centre_eV": -4.88, "lower_mark_eV": -5.2, "upper_mark_eV": -2.7}, "F 2p": {"electrons_per_atom": 5.7, "centre_eV": -3.69, "lower_mark_eV": -5.3, "upper_mark_eV": -2.6}}, "shares_within_0.3_eV_of_the_valence_band_top_percent": {"In 5s": 70, "F 2p": 23, "Sr 4d": 3, "Al 3p": 1, "the rest": 3}, "shares_within_0.3_eV_of_the_conduction_band_bottom_percent": {"In 5p": 56, "Sr 4d": 18, "F 2p": 6, "Al 3p": 2, "In 5s": 1, "the rest": 18}, "shares_of_the_highest_filled_state_percent": {"In 5s": 67, "F 2p": 27, "Sr 4d": 4, "Al 3p": 1, "the rest": 2}, "shares_of_the_lowest_empty_state_percent": {"In 5p": 55, "Sr 4d": 18, "F 2p": 5, "Al 3p": 1, "the rest": 20}}, "structure": {"cell": {"a": 5.836, "c": 5.395}, "sites": [["Sr", "1a", 0, 0, 0], ["In", "1d", "1/3", "2/3", 0.5], ["Al", "1e", "2/3", "1/3", 0], ["F", "6l", 0.4063, 0.0798, 0.8085]], "relaxed_in": "r²SCAN", "starting_structure": "a calculated one from the Alexandria database"}, "ground_state": {"method": "r²SCAN", "program": "our DFT code", "energy_above_hull_meV_per_atom": 128, "magnetic_order": "none"}, "run_times": {"this_property": ["Our DFT code, r²SCAN single point with density of states, 2 runs (9 atoms, 5×5×5 k-mesh, 11×11×11 k-mesh for the density of states): 13 to 16 s each on 16 vCPUs (AMD EPYC).", "Of these, the runs added for the analysis of the shells (methods run: r²SCAN) used 3.5 vCPU-minutes.", "Of these, the runs added for the analysis of the band edges (methods run: r²SCAN) used 4.3 vCPU-minutes.", "A calculation may also rest on runs that weren't added for it."]}}